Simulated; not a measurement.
{"formula": "Pd2InGa", "space_group": "P4/mmm", "property": "electric field gradients and quadrupole couplings", "method": {"name": "r²SCAN", "program": "our DFT code", "known_error": "In our tests on 74 crystals, 83 quadrupole couplings of various elements lay typically 10% from the measured ones, and within 25% four times in five, though small ones can be far off."}, "notes": ["The gradients are for atoms at rest. Vzz is the tensor's principal value of largest size. A coupling is the size of eQVzz/h, for the isotope's tabulated quadrupole moment Q (Stone, IAEA, INDC(NDS)-0833, 2021).", "Spin–orbit coupling is left out, which can move the gradients at and beside In. In our tests it moved some heavy elements' by next to nothing, and Bi's in Bi₂Se₃ by over half.", "The gradient at Pd is what is left of large parts that cancel. In our repeats of gradients over 0.3 × 10²¹ V/m² that passed our other checks, our DFT code's and VASP's sizes differed by over a quarter at 3 of 36 sites of Pd and 12 of 55 of Pt."], "caution": "Some of these results are doubtful; see the notes after them.", "structure": {"cell": {"a": 3.088, "c": 6.708}, "sites": [["Pd", "2g", 0, 0, 0.2808], ["In", "1c", 0.5, 0.5, 0], ["Ga", "1d", 0.5, 0.5, 0.5]], "relaxed_in": "r²SCAN", "starting_structure": "a calculated one from the Alexandria database"}, "values": {"sites": {"Pd": {"Vzz_1e21_V_per_m2": 0.36, "asymmetry": 0.0, "isotope": "105Pd", "quadrupole_coupling_size_MHz": 5.79, "highest_NQR_line_MHz": 1.74}, "In": {"Vzz_1e21_V_per_m2": -3.48, "asymmetry": 0.0, "isotope": "115In", "quadrupole_coupling_size_MHz": 64.9, "highest_NQR_line_MHz": 10.8}, "Ga": {"Vzz_1e21_V_per_m2": 1.03, "asymmetry": 0.0, "Vzz_axis": "along c", "isotope": "69Ga", "quadrupole_coupling_size_MHz": 4.25, "highest_NQR_line_MHz": 2.13}}}, "ground_state": {"method": "r²SCAN", "program": "our DFT code", "energy_above_hull_meV_per_atom": 49, "magnetic_order": "none"}, "notes_on_the_results": {"notes": ["By Löwdin's projections, Ga's p orbital along the axis of Vzz holds 0.73 electrons, and the two across it 0.74 each on average. These counts move charge from anions to cations, so they compare only between sites with like neighbours, and to about 0.03 electron. In our tests an imbalance of under 0.2 electron followed the gradient poorly.", "At Pd and In, a coarser mesh of k-points may change the gradient by up to a quarter, or by 0.04 × 10²¹ V/m² where it is small.", "The remaining notes are on the crystal's structure and ground state.", "Another structure of this formula, one from Alexandria in space group P6_3/mmc, lies 38 meV per atom below the crystal."]}, "run_times": {"this_property": ["Our DFT code, r²SCAN single point with electric field gradients (4 atoms, 15,552 k-points): 11 s on 16 vCPUs (AMD EPYC).", "Our DFT code, r²SCAN single point with electric field gradients (4 atoms, 6,084 k-points): 40 s on 4 vCPUs (Intel Xeon).", "Our DFT code, r²SCAN single point (4 atoms, 3,150 k-points): 27 s on 4 vCPUs (Intel Xeon).", "Together these used 7.4 vCPU-minutes."]}}